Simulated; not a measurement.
{"formula": "InCrO3", "space_group": "R-3", "property": "orbital make-up of the electronic states", "method": {"name": "r²SCAN+U (U = 1 eV on Cr), with Löwdin's projections of the states", "program": "our DFT code", "known_error": "In our tests on eleven compounds of Cr to Ni, VASP's U, which acts on other orbitals than our DFT code's, gave the d states 1 to 9 points more of the valence edge, in one made the lowest empty state another band's, and moved the d states' centre up by up to 0.4 eV and the anion's p down by up to 0.6 in the five where those were compared, while another choice of orbitals often changes a share by 10 to 60% of itself."}, "notes": ["Our DFT code projects the states on free atoms' orbitals, made orthogonal by Löwdin's method, and our own script averages over energy, so counts and shares are approximate.", "A shell's centre is the mean energy of the middle 80% of its filled states, over all its element's atoms, and its marks are the means around their 10% and 90% points. Its count includes its share of the bonds, so a formally empty shell has one too.", "What a shell has below the lowest energy that is counted, as in the 2s bands of N, O and F, is left out, so its count can be short.", "Energies are from the valence-band top, and states are counted down to −12 eV, or −17 for In 5s. A shell may have gaps between its marks, so its centre is a mean and needn't be a level. Weight in a distant band can pull a mark far out, and the centre too.", "The U lowers the filled states of the shell that it acts on and raises the empty ones, so these figures depend on its size.", "The shares of the highest filled and the lowest empty state are means over any states that are degenerate with them. Those within 0.3 eV can differ, since a flatter band nearby can outweigh that state.", "These states are calculated without spin–orbit coupling, which would split In 5p.", "The remaining notes are on the crystal's structure and ground state.", "In our tests on oxides, the gap in r²SCAN with a U missed measured ones by 0.5 eV on average, and was about as often too wide as too narrow.", "r²SCAN+U can choose the wrong magnetic order, or give one to a crystal that really has none."], "caution": "Some of these results are doubtful; see the notes after them.", "values": {"filled_shells": {"In 5s": {"electrons_per_atom": 0.5, "centre_eV": -5.82, "lower_mark_eV": -6.8, "upper_mark_eV": -2.2}, "In 5p": {"electrons_per_atom": 0.7, "centre_eV": -4.36, "lower_mark_eV": -6.0, "upper_mark_eV": -1.8}, "Cr 3d": {"electrons_per_atom": 4.1, "centre_eV": -2.18, "lower_mark_eV": -5.3, "upper_mark_eV": -0.4}, "O 2p": {"electrons_per_atom": 5.0, "centre_eV": -3.4, "lower_mark_eV": -5.8, "upper_mark_eV": -1.6}}, "shares_within_0.3_eV_of_the_valence_band_top_percent": {"Cr 3d": 55, "O 2p": 40, "In 5p": 2, "the rest": 3}, "shares_within_0.3_eV_of_the_conduction_band_bottom_percent": {"In 5s": 35, "O 2p": 16, "Cr 3d": 3, "In 5p": 3, "the rest": 44}, "shares_of_the_highest_filled_state_percent": {"Cr 3d": 51, "O 2p": 44, "In 5p": 1, "the rest": 3}, "shares_of_the_lowest_empty_state_percent": {"In 5s": 34, "O 2p": 13, "In 5p": 1, "Cr 3d": 1, "the rest": 51}, "other_spins_edge_below_the_valence_band_top_eV": 1.48, "other_spins_edge_above_the_conduction_band_bottom_eV": 0.13, "top_and_bottom_have_opposite_spins": false}, "structure": {"cell": {"a": 5.242, "c": 14.137}, "sites": [["In", "6c", 0, 0, 0.1371], ["Cr", "6c", 0, 0, 0.3445], ["O", "18f", 0.0219, 0.3091, 0.255]], "relaxed_in": "r²SCAN+U (U = 1 eV on Cr)", "starting_structure": "a calculated one from the Alexandria database"}, "ground_state": {"method": "r²SCAN+U", "program": "our DFT code", "energy_above_hull_meV_per_atom": 42, "magnetic_order": "ferromagnetic", "kind_of_order_is_decided_in_this_method": false}, "notes_on_the_results": {"notes": ["The rest of the states lies in shells that aren't named, such as most elements' outer s, or in no orbital, as between the atoms. At the conduction-band bottom it is so large that the named shells are a poor description. Most metals' empty p shells aren't projected on, so their neighbours' counts and shares take in part of that weight.", "The remaining notes are on the crystal's structure and ground state.", "The magnetic order is undecided, since the lowest states are too close to rank with confidence.", "The gap depends on the order: in r²SCAN+U and on the same k-points, another state, with opposed spins and no net moment, has a gap that is 0.29 eV wider."]}, "run_times": {"this_property": ["Our DFT code, r²SCAN+U single point with density of states (10 atoms, 6×6×6 k-mesh, 13×13×13 k-mesh for the density of states, spin-polarised): 26 s on 16 vCPUs (AMD EPYC)."]}}